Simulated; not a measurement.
{"formula": "Sr3Co2Ga3", "space_group": "C2/m", "property": "orbital make-up of the electronic states", "method": {"name": "r²SCAN, with Löwdin's projections of the states", "program": "our DFT code", "known_error": "In our tests on 61 crystals, our DFT code and VASP agreed within 0.05 eV on a centre and 1 point on a share nine times in ten, but another choice of orbitals often changes a share by 10 to 60% of itself, and typically moves a centre by 0.1 eV, or by 0.3 for an early metal's d and 0.7 for a metal's p."}, "notes": ["Our DFT code projects the states on free atoms' orbitals, made orthogonal by Löwdin's method, and our own script averages over energy, so counts and shares are approximate.", "A shell's centre is the mean energy of the middle 80% of its filled states, over all its element's atoms, and its marks are the means around their 10% and 90% points. Its count includes its share of the bonds, so a formally empty shell has one too.", "Energies are from the Fermi level, and states are counted down to −12 eV, or −17 for Ga 4s and Ga 4p. A shell may have gaps between its marks, so its centre is a mean and needn't be a level. Weight in a distant band can pull a mark far out, and the centre too.", "Densities of states are of both spins, and are converged to about 5%, except beside narrow peaks and in dips. Those at the Fermi level are averaged over about 0.1 eV, so beside a steep edge they take in its tail.", "The rest of the states lies in shells that aren't named, such as most elements' outer s, or in no orbital, as between the atoms. Most metals' empty p shells aren't projected on, so their neighbours' counts and shares take in part of that weight.", "The empty d shell of Sr is projected on for the shares, and not for the counts.", "The d shell of Sr is wide enough to take in part of the neighbours' states, so its weight at the Fermi level can be too high.", "The remaining notes are on the crystal's structure and ground state.", "r²SCAN puts the magnetic metals Cr, Fe and Co too low in energy beside many of their compounds, so one that has been made can seem unstable, most of all where that element is among its competing phases.", "r²SCAN can give a metal moments that are too large, or that the real one lacks, and can choose the wrong order."], "values": {"filled_shells": {"Co 3d": {"electrons_per_atom": 7.9, "centre_eV": -2.08, "lower_mark_eV": -3.5, "upper_mark_eV": -0.7}, "Ga 4s": {"electrons_per_atom": 1.6, "centre_eV": -5.99, "lower_mark_eV": -7.4, "upper_mark_eV": -2.7}, "Ga 4p": {"electrons_per_atom": 2.7, "centre_eV": -1.64, "lower_mark_eV": -3.9, "upper_mark_eV": -0.3}}, "states_at_the_fermi_level_per_eV_per_atom": 0.65, "mean_states_per_eV_per_atom_in_ranges_from_the_fermi_level": {"−1.5 to 0 eV": 0.81, "−0.3 to 0 eV": 0.65, "0 to 0.3 eV": 0.61, "0 to 1.5 eV": 0.63}, "shares_at_the_fermi_level_percent": {"Co 3d": 39, "Ga 4p": 33, "Sr 4d": 18, "Ga 4s": 3, "the rest": 7}, "states_at_the_fermi_level_per_eV_per_atom_of_its_element": {"Sr 4d": 0.32, "Co 3d": 1.0, "Ga 4s": 0.046, "Ga 4p": 0.56}}, "structure": {"cell": {"a": 17.95, "b": 3.968, "c": 5.606, "beta": 99.12}, "sites": [["Sr", "2a", 0, 0, 0], ["Sr", "4i", 0.1536, 0, 0.5599], ["Co", "4i", 0.2258, 0, 0.061], ["Ga", "2d", 0, 0.5, 0.5], ["Ga", "4i", 0.351, 0, 0.9325]], "relaxed_in": "r²SCAN", "starting_structure": "a calculated one from the Alexandria database"}, "ground_state": {"method": "r²SCAN", "program": "our DFT code", "energy_above_hull_meV_per_atom": 162, "magnetic_order": "antiferromagnetic"}, "notes_on_the_results": {"notes": ["Within 1.5 eV of the Fermi level the density of states, per eV and atom and averaged over about 0.1 eV, is highest (1.00) at −0.70 eV. Within 1.5 eV of the Fermi level it is lowest (0.54) at +0.95 eV."]}, "run_times": {"this_property": ["Our DFT code, r²SCAN single point with density of states, 2 runs (16 atoms, 189 k-points, 816-point k-mesh for the density of states, spin-polarised): 5.6 to 8.2 min each on 16 vCPUs (Intel Xeon).", "Of these, the runs added for the analysis of the shells (methods run: r²SCAN) used 2.2 vCPU-hours.", "Of these, the runs added for the analysis of the Fermi level (methods run: r²SCAN) used 90 vCPU-minutes.", "A calculation may also rest on runs that weren't added for it."]}}